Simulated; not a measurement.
{"formula": "CaSn3S4", "space_group": "Pm", "property": "Pockels effect", "method": {"name": "r²SCAN perturbation theory for χ⁽²⁾, the Raman tensors and the Born charges, and r²SCAN+rVV10 finite displacements for the vibrations at Γ, in a clamped cell at 0 K and at low optical frequency", "program": "The DFT code, with our own scripts for combining those by Veithen, Gonze and Ghosez's formula", "known_error": "In our tests on three crystals whose gaps in r²SCAN are under 1.5 eV, CdSe's r was 0.9 times the measured one, GaAs's 1.4 times, and CuCl's had the wrong sign."}, "notes": ["r is in Voigt's notation, with x along a, y along b and z normal to both. Symmetry gives the entries that aren't listed, and all change sign in the inverted crystal.", "Each largest value is over all polarisations of the light and directions of the field. The field's sense, which isn't given, is the one that makes r positive, and its parts' signs follow that.", "A field E changes the refractive index n by −n³rE/2.", "The electrons' and the ions' parts are given for the six largest entries only.", "Where a cation has a lone pair, as Pb, Bi and Sn can, r²SCAN can greatly overstate the polar distortion, as it did in PbTiO₃ and Sn₂P₂S₆.", "The values leave out spin–orbit coupling."], "caution": "The crystal's structure or ground state is in some doubt; see the notes after the results.", "structure": {"cell": {"a": 4.204, "b": 4.015, "c": 11.444, "beta": 95.91}, "sites": [["Ca", "1a", 0, 0, 0], ["Sn", "1a", 0.1316, 0, 0.5137], ["Sn", "1b", 0.4754, 0.5, 0.745], ["Sn", "1b", 0.6082, 0.5, 0.2507], ["S", "1a", 0.1772, 0, 0.2558], ["S", "1a", 0.8878, 0, 0.7561], ["S", "1b", 0.4915, 0.5, 0.9761], ["S", "1b", 0.7225, 0.5, 0.4786]], "relaxed_in": "r²SCAN+rVV10", "starting_structure": "a calculated one from the Open Quantum Materials Database"}, "values": {"largest_r_pm_per_V": 10.9, "largest_n3r_pm_per_V": 572, "largest_n3r_over_the_permittivity_along_the_field_pm_per_V": 13.7, "of_the_largest_r": {"light_polarised": "at θ = 83° from z and φ = 136° from x", "field": "at θ = 89° from z and φ = −61° from x", "electrons_part_pm_per_V": 0.55, "ions_part_pm_per_V": 10.3, "clamped_permittivity_along_the_field": 47.1, "vibrations_that_give_most": [{"frequency_cm-1": 125, "part_pm_per_V": 10.1, "kinetic_energy": "81% on S and 19% on Sn"}, {"frequency_cm-1": 159, "part_pm_per_V": -3.23, "kinetic_energy": "84% on S and 12% on Sn"}, {"frequency_cm-1": 155, "part_pm_per_V": 2.66, "kinetic_energy": "74% on S and 24% on Sn"}]}, "of_the_largest_n3r_over_the_permittivity": {"light_polarised": "at θ = 89° from z and φ = 130° from x", "field": "at θ = 66° from z and φ = −38° from x", "refractive_index": 3.767, "r_pm_per_V": 9.22, "electrons_part_pm_per_V": -0.86, "ions_part_pm_per_V": 10.1, "clamped_permittivity_along_the_field": 35.9, "vibrations_that_give_most": [{"frequency_cm-1": 125, "part_pm_per_V": 6.72, "kinetic_energy": "81% on S and 19% on Sn"}, {"frequency_cm-1": 155, "part_pm_per_V": 3.41, "kinetic_energy": "74% on S and 24% on Sn"}]}, "r_pm_per_V": {"r62": -9.65, "r11": -5.28, "r53": -4.73, "r21": -4.05, "r51": 3.7, "r33": -3.68, "r23": -2.98, "r31": -2.04, "r13": 0.85, "r42": -0.07}, "electrons_parts_pm_per_V": {"r62": -0.73, "r11": 2.75, "r53": -1.23, "r21": -0.63, "r51": 2.38, "r33": -9.14}, "ions_parts_pm_per_V": {"r62": -8.92, "r11": -8.03, "r53": -3.5, "r21": -3.42, "r51": 1.33, "r33": 5.46}, "refractive_indices_for_light_polarised": {"at θ = 11° from z and φ = 180° from x": 3.462, "at θ = 79° from z and φ = 0° from x": 3.686, "along b": 3.839}}, "ground_state": {"method": "r²SCAN+rVV10", "program": "dft", "energy_above_hull_meV_per_atom": 56, "magnetic_order": "none"}, "notes_on_the_results": {"notes": ["The electrons' response keeps r²SCAN's own gap, which is about 0.7 eV on its k-mesh, though a mesh can miss the band edges. The cell is clamped, as above its acoustic resonances, so the part that a piezoelectric strain adds is left out.", "The product n³r is largest for about the same light and field as r.", "The remaining notes are on the crystal's structure and ground state.", "At its size, the gap in r²SCAN+rVV10 is typically 20 to 40% too narrow, by our tests, and can be under half the real one."]}, "run_times": {"this_property": ["r²SCAN DFPT Raman tensors and χ⁽²⁾ with their ground state (8 atoms, 72 k-points, 624-point k-mesh for the density and further k-points of its own for the field's response): 55 min on 16 vCPUs (Intel Xeon).", "r²SCAN+rVV10 finite-difference Γ-point phonons with their ground state (8 atoms, 196 k-points): 97 s on 16 vCPUs (AMD EPYC).", "r²SCAN DFPT permittivity and Born charges with their ground state (8 atoms, 196 k-points, 432-point k-mesh for the density and further k-points of its own for the field's response): 2.8 min on 16 vCPUs (AMD EPYC).", "Together these used 16 vCPU-hours."]}}